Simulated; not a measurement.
{"formula": "C4H10CaN8O6", "space_group": "P-1", "property": "relaxed structure and formation energy", "method": {"name": "r²SCAN+rVV10", "program": "dft", "known_error": "On molecular and organic crystals with hydrogen in our tests, none with a Hubbard U, it put 14 formation energies 0.1 eV per atom below their measured enthalpies, and made volumes 5% too small, on average. Its competing phases and elements may have used any of our builds. Put on one zero, their energies agreed within 0.13 meV per atom in nine of ten, but about one magnetic run in fifty ended in another state."}, "notes": ["The hull is built from a list of measured and predicted phases of these elements, in the same method. Most of those were relaxed by a learned potential and then loosely by DFT, which in a few left the potential's cell as it was.", "The formation energy leaves out zero-point energy, which matters with so much hydrogen.", "An organic compound can lie far above the hull and still keep, since its bonds change only over high barriers.", "The groups are judged by their atoms' distances, and leave out bonds to metals.", "A label such as C1 counts that element's sites, in the structure's order.", "The formation energy is relative to fcc Ca, graphite, O₂ molecules, N₂ molecules and H₂ molecules.", "Our list of phases has no other structure of this formula, so none was compared.", "The gap in r²SCAN+rVV10 is typically 20 to 30% too narrow, by our tests."], "structure": {"cell": {"a": 7.362, "b": 7.496, "c": 10.964, "alpha": 76.17, "beta": 88.31, "gamma": 62.94}, "sites": [["Ca", "2i", 0.2003, 0.2352, 0.4563], ["C", "2i", 0.0126, 0.6848, 0.0583], ["C", "2i", 0.1128, 0.261, 0.7578], ["C", "2i", 0.4119, 0.3981, 0.9189], ["C", "2i", 0.4233, 0.6656, 0.2517], ["O", "2i", 0.0035, 0.1214, 0.3504], ["O", "2i", 0.165, 0.5554, 0.5082], ["O", "2i", 0.223, 0.1681, 0.6816], ["O", "2i", 0.2924, 0.7569, 0.3205], ["O", "2i", 0.3807, 0.1319, 0.2775], ["O", "2i", 0.4273, 0.8445, 0.5144], ["N", "2i", 0.0437, 0.5479, 0.262], ["N", "2i", 0.1185, 0.5194, 0.1471], ["N", "2i", 0.1359, 0.1708, 0.8892], ["N", "2i", 0.269, 0.9346, 0.0614], ["N", "2i", 0.288, 0.9805, 0.9457], ["N", "2i", 0.3126, 0.5562, 0.8242], ["N", "2i", 0.4129, 0.5198, 0.7166], ["N", "2i", 0.4207, 0.7477, 0.1222], ["H", "2i", 0.0335, 0.7077, 0.959], ["H", "2i", 0.0896, 0.7784, 0.7227], ["H", "2i", 0.0995, 0.0061, 0.3178], ["H", "2i", 0.2088, 0.6274, 0.4352], ["H", "2i", 0.2478, 0.5428, 0.5816], ["H", "2i", 0.3221, 0.2529, 0.2057], ["H", "2i", 0.3719, 0.3803, 0.0149], ["H", "2i", 0.4054, 0.7543, 0.588], ["H", "2i", 0.3912, 0.8084, 0.4415], ["H", "2i", 0.4734, 0.9496, 0.7286]], "relaxed_in": "r²SCAN+rVV10", "before_relaxation": {"source": "a measured one from the Crystallography Open Database", "space_group": "P-1", "cell": {"a": 7.555, "b": 7.692, "c": 11.022, "alpha": 75.56, "beta": 87.24, "gamma": 61.77}, "sites": [["Ca", "2i", 0.2017, 0.2396, 0.4555], ["C", "2i", 0.01, 0.6865, 0.0572], ["C", "2i", 0.1109, 0.258, 0.7582], ["C", "2i", 0.4155, 0.3968, 0.919], ["C", "2i", 0.4234, 0.6671, 0.2533], ["O", "2i", 0.012, 0.1297, 0.3512], ["O", "2i", 0.1634, 0.5551, 0.5071], ["O", "2i", 0.2186, 0.165, 0.6811], ["O", "2i", 0.2929, 0.7598, 0.322], ["O", "2i", 0.3884, 0.1372, 0.2777], ["O", "2i", 0.4268, 0.8478, 0.5124], ["N", "2i", 0.0435, 0.5515, 0.262], ["N", "2i", 0.1172, 0.5223, 0.1453], ["N", "2i", 0.1341, 0.1715, 0.8889], ["N", "2i", 0.2659, 0.9359, 0.0619], ["N", "2i", 0.287, 0.9783, 0.9462], ["N", "2i", 0.315, 0.5523, 0.8247], ["N", "2i", 0.4145, 0.5145, 0.7154], ["N", "2i", 0.4171, 0.7483, 0.1234], ["H", "2i", 0.0287, 0.7047, 0.97], ["H", "2i", 0.057, 0.777, 0.712], ["H", "2i", 0.092, 0.022, 0.33], ["H", "2i", 0.2016, 0.6358, 0.4366], ["H", "2i", 0.2512, 0.5177, 0.5833], ["H", "2i", 0.363, 0.237, 0.216], ["H", "2i", 0.3803, 0.3841, 0.0035], ["H", "2i", 0.397, 0.774, 0.571], ["H", "2i", 0.4, 0.834, 0.4433], ["H", "2i", 0.49, 0.94, 0.7046]]}}, "values": {"formation_energy_eV_per_atom": -0.623, "energy_above_hull_meV_per_atom": 247, "cohesive_energy_eV_per_atom": 4.48, "band_gap_eV": 1.96, "gap_is_direct": true, "least_direct_gap_eV": 1.96, "density_g_per_cm3": 1.95, "volume_Å3_per_atom": 8.98, "magnetic_order": "none", "covalent_groups_of_non_metals_per_formula_unit": {"C4H2N8O2": 1, "H2O": 4}, "dimensions_of_bonding": 1, "is_polar": false, "nearest_neighbours_Å": {"O–H": 0.97, "C–H": 1.08, "C–O": 1.25, "N–N": 1.25, "C–N": 1.3, "Ca–O": 2.39}, "neighbours": {"Ca": "7 O at 2.39 to 2.55 Å and 1 N at 2.58 Å", "C1 and C3": "1 H at 1.08 Å and 2 N at 1.30 to 1.38 Å (N–C–N 109°)", "C2 and C4": "1 O at 1.25 Å and 2 N at 1.33 to 1.42 Å", "O1 and O5": "2 H at 0.97 to 0.98 Å (105 to 110° apart) and 1 Ca at 2.42 Å", "O2 and O6": "2 H at 0.98 to 0.99 Å (105° apart) and 2 Ca at 2.50 to 2.55 Å (Ca–O–Ca 108 to 110°)", "O3": "1 C at 1.25 Å and 1 Ca at 2.39 Å", "O4": "1 C at 1.25 Å", "N1": "1 C at 1.34 Å, 1 N at 1.38 Å (C–N–N 108°) and 1 Ca at 2.58 Å", "N2, N6 and N7": "1 C at 1.30 to 1.33 Å and 1 N at 1.38 to 1.39 Å (C–N–N 108 to 110°)", "N3 and N8": "1 N at 1.35 to 1.36 Å and 2 C at 1.37 to 1.42 Å", "N4 and N5": "2 N at 1.25 to 1.36 Å (110 to 112° apart)", "H1 and H7": "1 C at 1.08 Å", "H2, H5, H6 and H8": "1 O at 0.98 Å, facing 1 N at 1.84 to 1.95 Å (O–H···N 146 to 178°)", "H3 and H10": "1 O at 0.97 to 0.98 Å, facing 1 O at 1.75 to 1.80 Å (O–H···O 155 to 158°)", "H4 and H9": "1 O at 0.98 to 0.99 Å, facing 1 O at 1.68 to 1.73 Å (O–H···O 172 to 175°)"}, "lowest_mixture_of_other_formulas": [{"formula": "NH4CH2O2N", "space_group": "Ibam", "share_of_atoms": 0.569, "formation_energy_eV_per_atom": -0.731, "structure_is_from": "the Materials Project"}, {"formula": "CaCO3", "space_group": "Pnma", "share_of_atoms": 0.172, "formation_energy_eV_per_atom": -2.484, "structure_is_from": "the Materials Project"}, {"formula": "N2", "space_group": "P4_2/mnm", "share_of_atoms": 0.138, "formation_energy_eV_per_atom": -0.047, "structure_is_from": "the Materials Project"}, {"formula": "C3H6N6", "space_group": "P2_1/c", "share_of_atoms": 0.086, "formation_energy_eV_per_atom": -0.23}, {"formula": "C", "share_of_atoms": 0.035}], "energy_above_that_mixture_meV_per_atom": 247}, "measured": ["Measured at 153 K: a = 7.555 Å, b = 7.692 Å, c = 11.022 Å, α = 75.56°, β = 87.24° and γ = 61.77° (Zhu et al., Dalton transactions, 2016; COD 7037853). The relaxed volume is 4.3% smaller. In the measured cell, the relaxed fractional coordinates put every atom but H within 0.12 Å of its measured place, and every H within 0.30 Å. A measured place of H is often rough, above all where it was found with X-rays, which hardly see H and put it too near the atom that it is bonded to."], "notes_on_the_results": {"notes": ["DFT reaches this structure both by itself and after a learned potential has taken the relaxation's first steps. No distortion of lower symmetry was looked for, except any that an order of spins or orbitals brings, so the crystal may be unstable against one.", "Through its 7 O and 1 N, Ca shares edges with 2 Ca. That count leaves out C.", "The strongest bonds, judged by their lengths, form chains, and the shortest contact between those is O–H at 1.68 Å. Between atoms other than H it is O–O at 2.66 Å.", "No moments survive from a start with parallel spins.", "The band gap is direct, at the zone-boundary point k = (0, 0.5, 0). The valence bands are as high at the zone-boundary point k = (0, 0.5, 0.5), to within 0.01 eV. The conduction bands are as low at a point near k = (0.6, 0.43, 0.24), to within 0.01 eV. Here k is in the reciprocal axes of the conventional cell."]}, "run_times": {"relaxation_and_ground_state": ["The learned potential PET-MAD, first guess at the structure, which DFT may not use (58 atoms): 38 s on 4 vCPUs (AMD EPYC).", "r²SCAN+rVV10 single point, 2 runs (58 atoms, 18 k-points, spin-polarised): 15 to 22 s each on 16 vCPUs (AMD EPYC).", "r²SCAN+rVV10 relaxation, 4 runs (58 atoms): from 21 s (18 k-points, 8 steps) to 33 s (18 k-points, 13 steps) on 16 vCPUs (AMD EPYC), summing to 1.9 min.", "r²SCAN+rVV10 single point with band energies, 2 runs (58 atoms, 18 k-points): 16 s (bands at 31 k-points) and 32 s (bands at 88 k-points) on 16 vCPUs (AMD EPYC).", "Together these used 55 vCPU-minutes."]}}